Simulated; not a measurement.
{"formula": "SrGaNbO5", "space_group": "C2/c", "property": "Seebeck coefficient against doping and temperature", "of": {"carriers": "holes"}, "method": {"name": "Boltzmann equation at a constant relaxation time, on HSE06's bands with spin–orbit coupling, as our own script fitted them to its levels and r²SCAN's", "program": "The DFT code and BoltzTraP2 26.3.1", "known_error": "In our only tests with gaps over 1 eV in r²SCAN, on three oxides and TiCoSb, whose gaps reach 2.2 eV, it fell short of all 14 measured coefficients, typically by a third."}, "notes": ["BoltzTraP2 interpolated the bands from 202 k-points that symmetry leaves distinct, and misses further points near the edges by about 1 meV.", "Each mass is that of one parabolic band with as many holes and the same conductivity or Seebeck coefficient.", "The values without an axis are for grains of all orientations side by side. In so low a symmetry the axes are the conductivity's principal ones, which are found anew at each doping and temperature.", "While one sign of carrier conducts, the coefficient depends on how the relaxation time changes with energy, and not on its length. The second set of values has scattering in proportion to the density of states, which in doped crystals missed measurements by more, nearly always falling short, and sometimes had the wrong sign.", "Doping only moves the Fermi level in the static crystal's bands, which is crude at 10²¹ per cm³. Phonon drag and polarons are left out, and whether the crystal can be so doped or so heated isn't calculated.", "The remaining notes are on the crystal's structure and ground state.", "In a wide-gap oxide of Ti, V, Nb, Ta, Mo or W, the gap in r²SCAN is typically 0 to 15% below the measured edge of absorption, by our tests."], "caution": "Some of these results are doubtful; see the notes after them.", "structure": {"cell": {"a": 6.91, "b": 9.245, "c": 7.484, "beta": 113.98}, "sites": [["Sr", "4e", 0, 0.3299, 0.25], ["Ga", "4e", 0, 0.6865, 0.25], ["Nb", "4a", 0, 0, 0], ["O", "4e", 0, 0.0617, 0.25], ["O", "8f", 0.0965, 0.2013, 0.6], ["O", "8f", 0.2003, 0.4401, 0.913]], "relaxed_in": "r²SCAN", "starting_structure": "a calculated one from the Alexandria database"}, "values": {"net_doping_per_cm3": [1e+18, 1e+19, 1e+20, 1e+21], "seebeck_coefficient_microvolt_per_K": {"300 K": [698, 500, 304, 123], "600 K": [772, 574, 376, 182], "900 K": [811, 613, 414, 218]}, "seebeck_coefficient_with_scattering_by_density_of_states_microvolt_per_K": {"300 K": [644, 446, 252, 86], "600 K": [733, 535, 338, 150], "900 K": [778, 580, 382, 188]}, "seebeck_coefficient_by_axis_microvolt_per_K": {"best conducting": {"300 K": [701, 503, 307, 126], "600 K": [771, 573, 375, 180], "900 K": [806, 607, 409, 212]}, "second": {"300 K": [688, 490, 294, 118], "600 K": [773, 575, 377, 187], "900 K": [815, 617, 419, 223]}, "third": {"300 K": [712, 514, 316, 126], "600 K": [772, 573, 375, 178], "900 K": [819, 621, 423, 228]}}, "conductivity_over_relaxation_time_1e18_per_ohm_m_s": {"300 K": [0.0091, 0.091, 0.9, 8.0], "600 K": [0.0072, 0.072, 0.71, 6.5], "900 K": [0.0058, 0.058, 0.58, 5.4]}, "conductivity_over_relaxation_time_by_axis_1e18_per_ohm_m_s": {"best conducting": {"300 K": [0.014, 0.14, 1.4, 13], "600 K": [0.011, 0.11, 1.1, 10], "900 K": [0.0089, 0.089, 0.88, 8.2]}, "second": {"300 K": [0.0099, 0.098, 0.96, 8.0], "600 K": [0.0075, 0.075, 0.74, 6.7], "900 K": [0.0062, 0.062, 0.61, 5.7]}, "third": {"300 K": [0.0035, 0.035, 0.35, 3.4], "600 K": [0.0029, 0.029, 0.29, 2.7], "900 K": [0.0024, 0.024, 0.24, 2.2]}}, "fermi_level_below_the_valence_band_top_eV": {"300 K": [-0.15, -0.09, -0.03, 0.06], "600 K": [-0.35, -0.23, -0.11, 0.02], "900 K": [-0.58, -0.4, -0.22, -0.03]}, "conductivity_mass_in_electron_masses": {"300 K": [3.1, 3.1, 3.1, 3.5], "600 K": [3.9, 3.9, 4.0, 4.3], "900 K": [4.8, 4.8, 4.9, 5.2]}, "seebeck_mass_in_electron_masses": {"300 K": [4.9, 4.9, 4.9, 4.7], "600 K": [4.3, 4.3, 4.3, 4.1], "900 K": [3.9, 3.9, 3.9, 3.7]}, "highest_power_factor_over_relaxation_time_1e10_W_per_m_K2_s": {"300 K": 13, "600 K": 22, "900 K": 26}, "doping_at_that_power_factor_per_cm3": {"300 K": 6e+20, "600 K": 1e+21, "900 K": 1e+21}, "seebeck_coefficient_at_that_power_factor_microvolt_per_K": {"300 K": 159, "600 K": 182, "900 K": 218}, "gap_of_these_bands_eV": 4.55}, "ground_state": {"method": "r²SCAN", "program": "dft", "energy_above_hull_meV_per_atom": 9, "magnetic_order": "none"}, "notes_on_the_results": {"notes": ["The bands are r²SCAN's, corrected by a fit to HSE06's own levels at 40 k-points. Near the edges the fit misses a point that is left out of it by about 2 meV, on average.", "The bands have a gap of 4.55 eV, against a gap of 3.52 eV in r²SCAN with spin–orbit coupling.", "Within 0.3 eV of their top, the valence bands have maxima at a point near k = (0.32, 0.01, −0.17) (2 valleys), at a point near k = (0.46, 0.01, −0.47) (2 valleys, 0.16 eV lower) and at Γ (one valley, 0.26 eV lower). Here k is in the reciprocal axes of the conventional cell. Valleys with a barrier of under 15 meV between them count as one.", "The highest power factor is sought among the dopings of 10¹⁷ to 10²¹ per cm³ that give the coefficient the carriers' own sign, and leave the Fermi level within 0.5 eV of the gap. At 600 and 900 K it is still rising at one of those limits."]}, "run_times": {"this_property": ["r²SCAN+SOC single point with band energies, 5 runs (16 atoms, 45 k-points): from 10 s (bands at 10 k-points) to 36 s (bands at 87 k-points) on 16 vCPUs, summing to 2.0 min.", "Gaussian-process model of a hybrid's correction to the bands, 3 runs: 1 to 2 s each on 4 vCPUs, summing to 5 s.", "HSE06+SOC single point with band energies, 3 runs (16 atoms, 3×3×3 k-mesh, light settings): from 63 s (bands at 9 k-points) to 77 s (bands at 12 k-points) on 16 vCPUs (AMD EPYC), summing to 3.5 min.", "BoltzTraP2, band interpolation and Boltzmann transport (16 atoms, 15 bands, 202 irreducible k-points): 7 s on 4 vCPUs (Intel Xeon).", "BoltzTraP2, band interpolation and search for valleys (16 atoms, 15 bands, 202 irreducible k-points): 3 s on 4 vCPUs (Intel Xeon).", "Together these used 89 vCPU-minutes."]}}